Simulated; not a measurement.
{"title": "SiCl₄(g) → SiCl₃* + Cl*, at an atom of a step's edge and a top atom bonded to it (bare C and bare Si) on otherwise H-covered 4H-SiC(0001) with bilayer steps", "sort": "dissociative adsorption", "process": "epitaxy on 4H-SiC from the vapour, or its doping, pretreatment or contamination", "equation": "SiCl₄(g) → SiCl₃* + Cl*", "surface": "H-covered 4H-SiC(0001) with bilayer steps: the face that ends in Si, with a strip of the top bilayer, four zigzag chains wide, that runs along ⟨11-20⟩ and repeats every eight. The slab is two atomic layers thinner between the strips. The site is at the edge that ends in atoms with one dangling bond each. At the other edge, a top atom of Si is bonded to the lower terrace, and one of C bears two H. The terraces are far narrower than an off-axis wafer's, and only one of the polytype's two sorts of bilayer is on top. Each dangling bond bears H, except at the reacting site. The site is an atom of a step's edge and a top atom bonded to it (C and Si), which are bare. What it costs to uncover a site isn't counted. In the equation, * marks a group on the surface.", "molecules": ["silicon tetrachloride"], "series": [{"series": "dissociative adsorption, as the reaction changes (crystal: 4H-SiC; face: (0001) with bilayer steps; cover of the other sites: H; at an atom of a step's edge and a top atom bonded to it (bare C and bare Si))", "what_changes": "the reaction", "here": "SiCl₄(g) → SiCl₃* + Cl*"}, {"series": "dissociative adsorption, as the site changes (reaction: SiCl₄(g) → SiCl₃* + Cl*; crystal: 4H-SiC; face: (0001) with bilayer steps; cover of the other sites: H)", "what_changes": "the site", "here": "at an atom of a step's edge and a top atom bonded to it (bare C and bare Si)"}, {"series": "dissociative adsorption, as the face changes (reaction: SiCl₄(g) → SiCl₃* + Cl*; crystal: 4H-SiC; cover of the other sites: H; site: an atom of a step's edge and a top atom bonded to it)", "what_changes": "the face", "here": "(0001) with bilayer steps, at an atom of a step's edge and a top atom bonded to it (bare C and bare Si)"}], "method": {"slab": "The slab has 6 atomic layers, and was built at the bulk's r²SCAN+rVV10 lattice constants. Its lowest two layers are held, as is the underside's ending of H. The top's reconstruction and cover were chosen, and weren't tested against others. For this record DFT relaxed all but the 96 held atoms of the slab's 222 (Si₈₀C₈₀H₆₂), in a periodic cell of 12.30 by 21.30 Å at 90° (2.62 nm²) that is 25 Å high.", "dft": "Plane-wave PAW DFT in our DFT code, with a cutoff of 510 eV (around which the plane waves fade out), the single k-point (0.25, 0.25), Gaussian smearing of 0.02 eV and a dipole correction. Each gas is one molecule in a box, at the same cutoff. Structures were converged on r²SCAN+rVV10's own forces, to 0.03 eV/Å unless a doubt says otherwise, by our optimiser, in which a learned potential only chooses the next point. Each energy is then a single point with a search for lower electronic states, magnetic ones included. The values in HSE06-D3(BJ), rev-vdW-DF2, RPBE and ωB97M-V are such single points on r²SCAN+rVV10's structures, and not those methods' own minima or saddles. RPBE has no dispersion term, so can put a state that dispersion binds, as it does a large adsorbed molecule, far too high.", "search": "Paths were searched with the potential PET-MAD (PET-MAD-S 1.6, learned from r²SCAN without spin), with D3(BJ) added. From 2 choices of reacting atoms it relaxed 287 poses with the bonds half made, tried to climb from 26 of them to saddles, and drove the bonds from 30 other starts, and found 3 paths, repeats included. The choices were of these sorts: SiCl₃ goes to the C atom and Cl to the Si atom; SiCl₃ goes to the Si atom and Cl to the C atom. 2 of the lowest paths were then tried in DFT. A path, or another reaction altogether, may exist.", "zero_point_terms": "They are harmonic, from the vibrations of 15 atoms at and around the reacting bonds, with all the others held. Each is for r²SCAN+rVV10's own states, and needn't suit a method whose value is between others.", "warnings": "The optimiser's points go through the program's interface for dynamics, which can warn of a trajectory's energy whenever the search jumps to an unrelated structure. A real change of electronic state at a given structure shows against its single point, and is then listed as a doubt."}, "known_errors": ["This sort of step missed our check against measurements. Against 3 measured activation energies of hydrides' and HCl's sticking on Si(001) and Ge(001), with zero-point terms added and the lowest of our mechanisms for each, r²SCAN+rVV10 was off by 0.33 eV on average (98% of their mean size), and too low in each. On the same structures the error was 0.26 eV (77%) in HSE06-D3(BJ), 0.21 eV (62%) in rev-vdW-DF2, 0.19 eV (57%) in RPBE. An apparent activation energy of sticking is only a rough measure of the saddle's energy from the gas.", "In 94 random steps of this kind, a second search with two to four times the tries found a path more than 0.1 eV lower, or one with no barrier, in 6, where barriers averaged 1.0 eV. Six slower ones hadn't ended, and neither search can find a mechanism that wasn't among its routes.", "On our structures, mostly of non-metals, VASP's single points repeated 133 of r²SCAN+rVV10's barriers to 0.008 eV on average (1% of their mean size), and 159 reaction energies to 0.012 eV (1%). A finer k-mesh moved such values by under 0.01 eV on average (under 1%), and by 0.17 eV at most.", "Energies are electronic ones, extrapolated to no smearing, with no zero-point, thermal or entropy terms and no spin–orbit coupling. They hold for this slab and coverage, and the slab's size wasn't varied for this case."], "reacting_bonds": {"where_the_product's_search_began": "SiCl₃ goes to the Si atom and Cl to the C atom", "bonds_to_form": ["Si223–Si15", "Cl224–C30"], "bonds_to_break": ["Si223–Cl224"]}, "outcome": "No path for this step was found, so the barrier is unknown. One search ended thus: “It reacted in another way first.” The product is the lowest that a separate search with the potential found, relaxed by DFT.", "values": [{"quantity": "barrier", "definition": "No path was found.", "eV": null}, {"quantity": "adsorption energy", "definition": "The energy of the adsorbed complex less that of the reactants apart. It's negative where the gas binds, before it reacts. Only places near the reacting sites were searched.", "eV": {"r²SCAN+rVV10": -0.53, "HSE06-D3(BJ)": -0.7, "rev-vdW-DF2": -0.49, "RPBE": 0.26, "ωB97M-V": -0.65}, "agreement": "The slab's 4 methods with dispersion agree on the sign, and span 0.21 eV, or 40% of r²SCAN+rVV10's value. RPBE, without dispersion, has the opposite sign to r²SCAN+rVV10.", "zero_point_term_to_add_eV": {"r²SCAN+rVV10": 0.02}}, {"quantity": "reaction energy", "definition": "The energy of the surface after the step less that of the reactants apart. It's negative where the step releases energy.", "eV": null}], "states": {"about": "All of these are r²SCAN+rVV10's, unless a key names another method. An atom's number is its place in the cell, and a bonded neighbour is any atom within about 1.3 times the sum of the covalent radii, which at a saddle can be a mere contact. Energies count from the surface before the step, with any arriving gas far away. Stiff vibrations are the harmonic ones above 1300 cm⁻¹, of the atoms around the reacting bonds alone. Bader's charges are left out where their basins were doubtful, and on a slab with covalent bonds between like atoms, where their signs can mislead. Löwdin's are on another scale, and are too positive by the electrons that their orbitals miss, as their mean shows. A slab's gap and edges are those of the whole thin slab at its k-points, surface states and underside included, so they aren't the material's own. Those points omit Γ, so they can overstate even the slab's gap, and serve only to compare states. Where a molecule has no bound empty level, its LUMO is a state of its box. The dipole is the whole cell's, and is positive where its positive end is on top.", "in_order": [{"state": "the surface before the step", "is": "a minimum", "stiff_vibrations_per_cm": [2166, 3039], "bonded_neighbours_Å": {"Si15": "C30 1.73, C31 1.83, C27 1.84", "C30": "Si15 1.73, Si14 1.83, Si46 1.84"}, "loewdin_charges_e": {"Si15": 1.16, "C30": -1.04, "mean of all atoms": 0.04}, "gap_eV": {"r²SCAN+rVV10": 2.05, "HSE06-D3(BJ)": 2.69}, "band_edges_from_the_vacuum_eV": {"r²SCAN+rVV10": {"highest_filled": -5.47, "lowest_empty": -3.43}, "HSE06-D3(BJ)": {"highest_filled": -5.84, "lowest_empty": -3.14}}, "dipole_e_Å": -2.35}, {"state": "the arriving gas", "is": "a molecule of SiCl₄", "lengths_Å": {"Si223–Cl224": 2.02}, "bonded_neighbours_Å": {"Si223": "Cl224 2.02, Cl225 2.02, Cl226 2.02, Cl227 2.02", "Cl224": "Si223 2.02"}, "loewdin_charges_e": {"Si223": 1.19, "Cl224": -0.2, "mean of all atoms": 0.08}, "homo_lumo_gap_eV": {"r²SCAN+rVV10": 7.08, "HSE06-D3(BJ)": 7.89}}, {"state": "the adsorbed complex", "is": "a minimum off the path, the lowest that was found with the gas whole, which may lie at another site", "energy_eV": -0.53, "lengths_Å": {"Si223–Cl224": 2.01, "Cl225–Si15": 2.72, "Cl224–H209": 2.7}, "stiff_vibrations_per_cm": [2159, 3051], "bonded_neighbours_Å": {"Si15": "C30 1.74, C31 1.84, C27 1.85, Cl225 2.72", "H209": "C31 1.10", "Si223": "Cl227 2.00, Cl224 2.01, Cl226 2.01, Cl225 2.07", "Cl224": "Si223 2.01", "Cl225": "Si223 2.07, Si15 2.72"}, "loewdin_charges_e": {"Si15": 1.12, "H209": 0.21, "Si223": 1.18, "Cl224": -0.17, "Cl225": -0.13, "mean of all atoms": 0.04}, "gap_eV": {"r²SCAN+rVV10": 2.41, "HSE06-D3(BJ)": 3.02}, "dipole_e_Å": -1.99, "other_bonds_since_the_reactants": "Si15–Cl225 formed"}, {"state": "the surface after the step", "is": "a minimum", "energy_eV": -0.85, "lengths_Å": {"Si223–Si15": 2.43, "Cl224–C30": 1.83, "Si223–Cl224": 3.37}, "stiff_vibrations_per_cm": [2264, 3025], "bonded_neighbours_Å": {"Si15": "C31 1.87, C27 1.88, C30 1.89, Si223 2.43", "C30": "Cl224 1.83, Si14 1.89, Si15 1.89, Si46 1.93", "Si223": "Cl226 2.05, Cl227 2.05, Cl225 2.06, Si15 2.43", "Cl224": "C30 1.83"}, "loewdin_charges_e": {"Si15": 0.84, "C30": -0.7, "Si223": 0.86, "Cl224": -0.02, "mean of all atoms": 0.04}, "gap_eV": {"r²SCAN+rVV10": 3.31, "HSE06-D3(BJ)": 3.94}, "band_edges_from_the_vacuum_eV": {"r²SCAN+rVV10": {"highest_filled": -6.2, "lowest_empty": -2.89}, "HSE06-D3(BJ)": {"highest_filled": -6.6, "lowest_empty": -2.66}}, "dipole_e_Å": -2.74}]}, "structures": {"about": "Positions in Å of the reacting groups and the atoms that hold them, with the vacuum along +z. The slab is periodic in its plane, so two bonded atoms may be printed a cell apart. The minima and saddles are r²SCAN+rVV10's.", "the surface before the step": "Si14 3.11 8.79 12.74; Si15 6.09 8.81 12.42; C27 6.16 6.98 12.16; C30 4.60 9.64 12.12; C31 7.69 9.64 12.12; Si46 4.61 9.77 10.28", "the surface after the step": "Si14 3.03 8.71 12.76; Si15 6.18 8.75 12.81; C27 6.16 6.98 12.16; C30 4.61 9.58 12.18; C31 7.69 9.63 12.13; Si46 4.61 9.76 10.26; Si223 6.33 9.16 15.20; Cl224 4.57 11.14 13.13; Cl225 7.41 10.90 15.40; Cl226 4.60 9.43 16.26; Cl227 7.34 7.73 16.26"}, "run_times": ["relaxations with the learned potential PET-MAD and D3(BJ) (222 atoms): 56 s on 8 vCPUs (AMD EPYC).", "search for the step's paths with the learned potential PET-MAD and D3(BJ), 2 runs (227 atoms): 6,264 to 18,064 s each on 16 vCPUs (AMD EPYC).", "r²SCAN+rVV10 relaxation in our DFT code, with the learned potential PET-MAD choosing the steps, 6 runs (222 to 227 atoms): 67 to 314 s each on 16 vCPUs (AMD EPYC).", "r²SCAN+rVV10 single point in our DFT code, with a search for lower electronic states, 6 runs (222 to 227 atoms): 154 to 740 s each on 16 vCPUs (AMD EPYC, AMD EPYC 9755, Intel Xeon).", "r²SCAN+rVV10 relaxation of a molecule in our DFT code, with the learned potential PET-MAD choosing the steps (5 atoms): 13 s on 8 vCPUs (AMD EPYC).", "r²SCAN+rVV10 single point of a molecule in our DFT code, with a search for lower electronic states (5 atoms): 20 s on 8 vCPUs (AMD EPYC).", "r²SCAN+rVV10 search for saddles and their ends in our DFT code, with the learned potential PET-MAD choosing the steps, 2 runs (227 atoms): 2,659 to 2,971 s each on 16 vCPUs (Intel Xeon).", "search for the lowest product with the learned potential PET-MAD and D3(BJ) (227 atoms): 772 s on 16 vCPUs (AMD EPYC).", "rev-vdW-DF2 single point of a molecule in our DFT code, with a search for lower electronic states (5 atoms): 12 s on 8 vCPUs (AMD EPYC).", "RPBE single point of a molecule in our DFT code, with a search for lower electronic states (5 atoms): 16 s on 8 vCPUs (Intel Xeon).", "HSE06-D3(BJ) single point of a molecule in our DFT code, with a search for lower electronic states (5 atoms): 14 s on 8 vCPUs (AMD EPYC).", "ωB97M-V single point of a molecule in our DFT code, with a search for lower electronic states (5 atoms): 73 s on 8 vCPUs (AMD EPYC).", "rev-vdW-DF2 single point in our DFT code, with a search for lower electronic states, 4 runs (222 to 227 atoms): 118 to 313 s each on 16 vCPUs (AMD EPYC, Intel Xeon).", "RPBE single point in our DFT code, with a search for lower electronic states, 4 runs (222 to 227 atoms): 82 to 123 s each on 16 vCPUs (AMD EPYC, Intel Xeon).", "HSE06-D3(BJ) single point in our DFT code, with a search for lower electronic states (222 atoms): 24 s on one H200.", "ωB97M-V single point in our DFT code, with a search for lower electronic states (222 atoms): 98 s on one H200.", "HSE06-D3(BJ) single point in our DFT code, with a search for lower electronic states, 2 runs (227 atoms): 828 to 1,876 s each on 16 vCPUs (AMD EPYC, AMD EPYC 9755).", "a run of our DFT code that needed more memory, 2 runs (227 atoms): 1,910 to 1,932 s each on 16 vCPUs (AMD EPYC, Intel Xeon).", "ωB97M-V single point in our DFT code, with a search for lower electronic states, 2 runs (227 atoms): 3,503 to 3,701 s each on 32 vCPUs (Intel Xeon).", "r²SCAN+rVV10 force constants by finite differences in our DFT code, 4 runs (222 to 227 atoms): 1,311 to 3,322 s each on 16 vCPUs (AMD EPYC, Intel Xeon).", "r²SCAN+rVV10 force constants by finite differences in our DFT code (5 atoms): 76 s on 8 vCPUs (AMD EPYC).", "HSE06-D3(BJ) single point in our DFT code, with a search for lower electronic states (227 atoms): 38 s on one H100.", "ωB97M-V single point in our DFT code, with a search for lower electronic states (227 atoms): 94 s on one H100."]}